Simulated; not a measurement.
{"film": "amorphous In–Ga–Zn oxide (In:Ga:Zn = 3:1:1)", "defect": "an added water molecule", "series": "Water molecules in amorphous In–Ga–Zn oxide (In:Ga:Zn = 3:1:1), from site to site", "method": "Plane-wave PAW DFT in our DFT code, at the one k-point (¼, ¼, ¼) and at the film's own fixed lattice. r²SCAN found the structures, with the middle of a smooth cutoff at 330 eV in the searches and then at 540 eV. HSE06, DD-PBE0 and HISS are single points at those structures, at 510 eV. DD-PBE0 has 1/ε∞ = 0.26 of exact exchange, by the film's calculated ε∞, and HISS is a double range-separated hybrid. An even number of electrons was relaxed without spin, and then tested for a lower magnetic state in r²SCAN, but not in the hybrids. \"HSE06, relaxed\" is no single point, but has each structure converged again in HSE06. At each charge DFT relaxed starting structures about the site. Where a first round of those gave a form of the wanted sort, with an even number of electrons, a learned potential proposed more. The lowest form of that sort was taken, which needn't be the lowest in the cell. Where hops were searched, it then settled, step by step, into any lower minimum that it reaches with its charge kept, either over less than 0.2 eV or, if that minimum is no hop away, by a way no higher than its lowest hop. The film wasn't annealed about it. Only the neutral molecule was searched, whole or split into two hydroxyls. For those, each H in turn was also tried on every O within 6 Å of the chosen one, so they needn't be neighbours. The first starts lay within about 3.5 Å of the chosen O, and were followed wherever they relaxed to. No dispersion correction was added, which would lower a molecule's energy in the film. Its turning and rattling are treated as harmonic vibrations, which is crude in a wide void. A formation energy counts from the free molecule at rest. The edges are from a 2×2×2 mesh through Γ. Electrons that spread over more than a quarter of the atoms are the band's, and give no value. Atoms' charges and spins, lengths and harmonic wavenumbers are r²SCAN's, the last with all but the defect's own atoms held. A free energy adds the ideal gases, those atoms' modes and an O₂'s spin states, less the chosen O's three modes for each O of the film that those atoms include or replace, and no other change in the film's vibrations or edges. To see whether the glass itself had relaxed, each of r²SCAN's forms was undone and relaxed, which can miss a gain. A form one hop away wasn't, and may include one. It's the end of a hop that was recorded, and others may end lower. In, Ga and Zn count as bonded to O, F or N within 2.65, 2.35 and 2.5 Å, and to Cl within 0.35 more. Two anions are bonded within 2.1 Å, or 2.3 with Cl. A metal's count of O leaves out an added O₂. Its bond to O is broken or made if it passes that length by 0.15 Å on both sides. Coordinates are in Å from the middle of the defect's anions, or from the O that has most of a lone hole, as are a form's distances to the chosen site and to other forms. The film's change leaves out any atom that is added or taken out, with its bonds.", "film's_making": "The film is modelled by 8 cubic, periodic and stoichiometric cells of 168 atoms, with no surface and no hydrogen of their own. A learned potential cooled each from a melt, at 10 K/ps from 1,900 to 700 K, at no pressure. r²SCAN relaxed the cells to zero pressure, though a cube keeps a shear stress of about 1 GPa, and aged them: it put a vacancy (neutral, and +2) or a proton at each O, or a hydride beside each metal atom, relaxed, undid that and relaxed again, and kept any form that was over 0.04 eV lower with no O–O or metal–metal bond. A wider search can still find lower ones. A sputtered or ALD film isn't made so, and its structure may differ.", "known_errors": "At 30 sites of ten such defects in three compositions, r²SCAN's search was repeated with up to twice the starts and other random shakes. Of their 55 forms, 51 kept their energy within 0.05 eV. The other four differed by 0.3 to 0.5 eV (20 to 35% of r²SCAN's mean gap), two each way, so a search can miss a lower form. In cells four times as large, relaxed again in r²SCAN at the lower cutoff and with no new search, 55 formation energies moved by 0.13 eV, and 39 levels by 0.12 (root mean squares; both about 9% of that gap). Those of charged added O, of two holes and of two trapped electrons moved by up to 0.5. At the same structures, 16 r²SCAN levels differed in VASP by 0.04 eV, and 47 formation energies by 0.08 (root mean squares; 3 and 6% of that gap).", "lab_check": "No energy or level of this defect in an amorphous film was compared with a measurement, so those and their trends with composition are unchecked. In crystals, the enthalpies of making Zn(OH)₂, GaOOH and In(OH)₃ from their metals' oxides and water vapour were compared with measured ones, at 298 K and with r²SCAN's harmonic modes. HSE06's were 20% off (0.14 eV for each H₂O; a root mean square), within our bar of 0.2 eV, DD-PBE0's 19%, HISS's 18% and r²SCAN's 6%. HSE06's changes between metals were off by 97% of the measured changes (0.2 eV), which misses our bar of 50%, mostly as it binds GaOOH's water too weakly. The other hybrids' were about as far off, and r²SCAN's by 25%.", "cell": {"atoms": "In42 Ga14 Zn14 O98", "side_Å": 13.0, "film's_density_g/cm³": 6.27}, "site": "cell 3, site 85, an O that was chosen beside its cell's widest void", "cell's_gap_eV": {"r²SCAN": 1.14, "HSE06": 2.22, "DD-PBE0": 3.01, "HISS": 3.12, "HSE06, relaxed": 2.33}, "charges": [{"charge": "0", "starting_structures": "173", "it_is": "two hydroxyls", "its_anions": [{"atom": "O", "its_metals_(and_how_many_O_each_has)": "Zn at 2.05 Å (4 O), In at 2.10 Å (5 O), In at 2.53 Å (6 O)", "Bader_charge_e": -1.27}, {"atom": "O", "its_metals_(and_how_many_O_each_has)": "In at 2.19 Å (6 O), In at 2.22 Å (5 O), In at 2.33 Å (6 O)", "Bader_charge_e": -1.3}], "hydrogen": [{"nearest_O_Å": 0.998, "next_O_Å": 1.67, "between_those_O_Å": 2.63, "nearest_O's_metals": "In at 2.19 Å (6 O), In at 2.22 Å (5 O), In at 2.33 Å (6 O)", "other_H_Å": 2.821, "Bader_charge_e": 0.62}, {"nearest_O_Å": 0.987, "next_O_Å": 1.68, "between_those_O_Å": 2.65, "nearest_O's_metals": "Zn at 2.05 Å (4 O), In at 2.10 Å (5 O), In at 2.53 Å (6 O)", "other_H_Å": 2.821, "Bader_charge_e": 0.61}], "from_the_chosen_site_Å": 2.43, "film's_change": {"furthest_move": "O by 1.02 Å", "move_over_0.5_Å": "2 O and 1 Zn", "bonds_broken": "1 In–O and 1 Zn–O", "bonds_made": "1 Zn–O"}, "atoms_within_3.5_Å_xyz": "O 1.16 -0.71 0.52; O -1.16 0.71 -0.52; H 0.98 0.03 1.15; H -0.40 0.98 -1.12; In -0.84 -1.34 0.27; Zn 2.17 0.21 -1.00; O 0.86 0.87 -2.21; O -2.12 -0.22 1.60; O -0.99 -1.62 -1.96; O 0.76 1.04 2.47; Zn -0.77 -0.12 3.09; Zn -0.20 -0.39 -3.27; In -2.76 0.00 -1.84; In -2.62 1.88 0.87", "its_own_atoms'_wavenumbers_cm⁻¹": [3252, 3052, 1212, 1058, 1021, 887, 498, 411, 386, 360, 357, 240], "formation_energy_eV": {"r²SCAN": -0.99, "HSE06": -0.7, "DD-PBE0": -0.73, "HISS": -0.84, "HSE06, relaxed": -0.7}, "to_add_for_a_free_energy_eV": {"against": "0.01 bar of H₂O", "100 °C": 0.87}, "lowest_form_of_the_other_sort": {"it_is": "a whole molecule", "its_anions": [{"atom": "O", "its_metals_(and_how_many_O_each_has)": "In at 2.39 Å (5 O), In at 2.39 Å (6 O)", "Bader_charge_e": -1.31}], "hydrogen": [{"nearest_O_Å": 1.094, "next_O_Å": 1.32, "between_those_O_Å": 2.41, "nearest_O's_metals": "In at 2.39 Å (5 O), In at 2.39 Å (6 O)", "other_H_Å": 1.671, "Bader_charge_e": 0.63}, {"nearest_O_Å": 0.998, "next_O_Å": 1.69, "between_those_O_Å": 2.63, "nearest_O's_metals": "In at 2.39 Å (5 O), In at 2.39 Å (6 O)", "other_H_Å": 1.671, "Bader_charge_e": 0.62}], "from_the_chosen_site_Å": 2.2, "film's_change": {"furthest_move": "O by 0.87 Å", "move_over_0.5_Å": "2 O", "bonds_broken": "2 In–O and 1 Zn–O", "bonds_made": "2 In–O and 1 Zn–O"}, "atoms_within_3.5_Å_xyz": "O 0.00 0.00 0.00; H -0.10 0.90 0.42; H 0.79 0.10 -0.75; In 0.23 -2.18 0.95; In -1.88 -0.91 -1.16; O 1.76 -0.01 -1.64; O -0.82 2.41 0.63; O -1.24 -1.11 2.08; O -0.20 -2.33 -1.31; O -0.89 0.17 -2.72; O -2.83 0.76 -0.28; In -2.31 0.88 1.74; Zn 0.60 -1.18 -2.72; O 2.21 -1.88 1.04; In -1.44 2.40 -1.39; Zn 3.03 -0.72 -0.31; O 1.43 0.25 3.05", "its_own_atoms'_wavenumbers_cm⁻¹": [3048, 1669, 1529, 1287, 1025, 858, 418, 272, 261], "formation_energy_eV": {"r²SCAN": -0.56, "HSE06": -0.13, "DD-PBE0": -0.14, "HISS": -0.09, "HSE06, relaxed": -0.12}, "to_add_for_a_free_energy_eV": {"against": "0.01 bar of H₂O", "100 °C": 0.8}}}], "two_hydroxyls_over_the_whole_molecule_eV": {"r²SCAN": -0.43, "HSE06": -0.57, "DD-PBE0": -0.59, "HISS": -0.74, "HSE06, relaxed": -0.58}, "note_on_the_runs": "A run of rough relaxations has up to four, with the time of all and the steps of the longest.", "run_times": ["rough r²SCAN relaxations of a search, in our DFT code, 46 runs (168 to 171 atoms): 255 to 1,905 s each on 4 vCPUs (AMD EPYC, Intel Xeon).", "relaxations with a learned potential, and not DFT (171 atoms): 8 s on one shared H100.", "r²SCAN relaxation and single point, in our DFT code, 4 runs (168 to 171 atoms): 217 to 617 s each on 8 vCPUs (AMD EPYC, Intel Xeon).", "single points in HSE06, DD-PBE0, HISS, with the search for lower states, in our DFT code, 2 runs (171 atoms): 61 to 63 s each on one H100.", "HSE06 relaxation and single point, in our DFT code, 2 runs (171 atoms): 29 to 33 s each on one H100.", "r²SCAN force constants by finite differences, in our DFT code, 3 runs (168 to 171 atoms): 562 to 910 s each on 8 vCPUs (AMD EPYC, Intel Xeon).", "the molecule H₂O in each method, with its modes, in our DFT code (3 atoms): 463 s on 8 vCPUs (Intel Xeon).", "rough r²SCAN relaxations of a search, in our DFT code (168 atoms): 112 s on 8 vCPUs (Intel Xeon).", "single points in HSE06, DD-PBE0, HISS, with the search for lower states, in our DFT code (168 atoms): 48 s on one H200.", "HSE06 relaxation and single point, in our DFT code (168 atoms): 31 s on one H200.", "single points in r²SCAN, HSE06, DD-PBE0, HISS, with the search for lower states, in our DFT code (168 atoms): 135 s on one H200.", "single points in HSE06, with the search for lower states, in our DFT code (168 atoms): 39 s on one H200."]}